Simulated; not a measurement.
{"formula": "Hf5VFe4", "space_group": "P4/mmm", "property": "relaxed structure and formation energy", "method": {"name": "r²SCAN", "program": "our DFT code", "known_error": "On magnetic metals in our tests, it missed measured formation enthalpies by 0.08 eV per atom and volumes by 2% on average. Its competing phases and elements may have used any of our builds. Put on one zero, their energies agreed within 0.13 meV per atom in nine of ten, but about one magnetic run in fifty ended in another state."}, "notes": ["A learned potential took the relaxation's first steps, and DFT finished it. No distortion of lower symmetry was looked for, except any that an order of spins or orbitals brings, so the crystal may be unstable against one.", "The values with spin–orbit coupling rest on a further run, with no atom moved and the spins started along c. All the others leave it out. In our tests on six compounds, our DFT code and VASP differed by 0.01 eV per atom on average in the coupling's effect on the formation energy.", "The hull is built from a list of measured and predicted phases of these elements, in the same method. Most of those were relaxed by a learned potential and then loosely by DFT, which in a few left the potential's cell as it was.", "In our tests the cohesive energies of 22 transition metals missed by 0.4 eV per atom on average, and a compound carries its elements' errors in proportion.", "The states at the Fermi level are averaged over about 0.1 eV.", "A label such as Hf1 counts that element's sites, in the structure's order.", "The formation energy is relative to hcp Hf, bcc V and ferromagnetic bcc Fe.", "Our list of phases has no other structure of this formula, so none was compared.", "r²SCAN puts the magnetic metals Cr, Fe and Co too low in energy beside many of their compounds, so one that has been made can seem unstable, most of all where that element is among its competing phases. In our tests, the formation energies of CoSb, Co₂P, Zr₂Co, HfCo₂, FeGe, FeSi and Cr₃Si lay about 0.1 to 0.2 eV per atom above measured ones, but those of Pt's alloys with Cr or Fe (CrPt₃, FePt, FePt₃ and Fe₃Pt) lay about as far below.", "r²SCAN can give a metal moments that are too large, or that the real one lacks, and can choose the wrong order."], "values": {"formation_energy_eV_per_atom": -0.111, "energy_above_hull_meV_per_atom": 51, "cohesive_energy_eV_per_atom": 5.62, "band_gap_eV": 0.0, "states_at_fermi_level_per_eV_per_atom": 0.33, "unenhanced_sommerfeld_coefficient_mJ_per_K2_per_mol_of_atoms": 0.77, "density_g_per_cm3": 12.05, "volume_Å3_per_atom": 16.08, "magnetic_order": "ferrimagnetic", "kind_of_order_is_decided_in_this_method": true, "net_moment_μB_per_formula_unit": 0.15, "formation_energy_with_spin_orbit_eV_per_atom": -0.122, "band_gap_with_spin_orbit_eV": 0.0, "states_at_fermi_level_with_spin_orbit_per_eV_per_atom": 0.35, "dimensions_of_bonding": 3, "is_polar": false, "nearest_neighbours_Å": {"Hf–Fe": 2.71, "Hf–V": 2.86}, "neighbours": {"Hf1": "8 Fe at 2.73 Å and 6 Hf (2 at 3.09 and 4 at 3.18 Å)", "Hf2": "8 Fe (4 at 2.72 and 4 at 2.75 Å) and 6 Hf (2 at 3.09 and 4 at 3.18 Å)", "Hf3": "4 Fe at 2.71 Å, 4 V at 2.86 Å and 6 Hf (1 at 3.09, 4 at 3.18 and 1 at 3.54 Å)", "V": "8 Hf at 2.86 Å, 4 V at 3.18 Å and 2 Fe at 3.28 Å", "Fe1": "8 Hf (4 at 2.72 and 4 at 2.73 Å) and 6 Fe (2 at 3.11 and 4 at 3.18 Å)", "Fe2": "8 Hf (4 at 2.71 and 4 at 2.75 Å), 5 Fe (1 at 3.11 and 4 at 3.18 Å) and 1 V at 3.28 Å"}, "lowest_mixture_of_other_formulas": [{"formula": "HfFe2", "space_group": "Fd-3m", "share_of_atoms": 0.525, "formation_energy_eV_per_atom": -0.256, "structure_is_from": "the Materials Project"}, {"formula": "Hf", "share_of_atoms": 0.25}, {"formula": "Hf3V4Fe2", "space_group": "P-1", "share_of_atoms": 0.225, "formation_energy_eV_per_atom": -0.122, "structure_is_by_analogy": true}], "energy_above_that_mixture_meV_per_atom": 51}, "structure": {"cell": {"a": 3.18, "c": 15.897}, "sites": [["Hf", "1a", 0, 0, 0], ["Hf", "2g", 0, 0, 0.1943], ["Hf", "2g", 0, 0, 0.3885], ["V", "1d", 0.5, 0.5, 0.5], ["Fe", "2h", 0.5, 0.5, 0.0979], ["Fe", "2h", 0.5, 0.5, 0.2938]], "relaxed_in": "r²SCAN", "before_relaxation": {"source": "a calculated one from the Alexandria database", "space_group": "P4/mmm", "cell": {"a": 3.141, "c": 16.076}, "sites": [["Hf", "1a", 0, 0, 0], ["Hf", "2g", 0, 0, 0.1953], ["Hf", "2g", 0, 0, 0.3903], ["V", "1d", 0.5, 0.5, 0.5], ["Fe", "2h", 0.5, 0.5, 0.0973], ["Fe", "2h", 0.5, 0.5, 0.291]]}}, "run_times": {"relaxation_and_ground_state": ["The learned potential PET-OMat, first guess at the structure, which DFT may not use (10 atoms): 9 s on 4 vCPUs (AMD EPYC).", "Our DFT code, r²SCAN single point, 15 runs (10 atoms): from 14 s (256 k-points, light settings) to 2.1 min (256 k-points, spin-polarised, light settings) on 4 vCPUs, summing to 12 min.", "Our DFT code, r²SCAN single point, 23 runs (spin-polarised): from 14 s (20 atoms, 128 k-points, light settings) to 68 s (20 atoms, 256 k-points) on 16 vCPUs, summing to 11 min.", "Our DFT code, r²SCAN relaxation, 7 runs (spin-polarised): from 28 s (10 atoms, 288 k-points, 8 steps) to 53 s (10 atoms, 256 k-points, 11 steps) on 16 vCPUs, summing to 4.5 min.", "Our DFT code, r²SCAN single point (10 atoms, 256 k-points, spin-polarised, light settings): 84 s on 4 vCPUs (Intel Xeon).", "Our DFT code, r²SCAN single point with band energies (20 atoms, 256 k-points, bands at 91 k-points, spin-polarised): 81 s on 16 vCPUs (AMD EPYC).", "Our DFT code, r²SCAN single point with density of states (20 atoms, 81 k-points, 648-point k-mesh for the density of states, spin-polarised): 35 s on 16 vCPUs (AMD EPYC).", "Our DFT code, r²SCAN+SOC single point with density of states (20 atoms, 81 k-points, 648-point k-mesh for the density of states): 2.6 min on 16 vCPUs (AMD EPYC).", "Together these used 6.2 vCPU-hours."]}}